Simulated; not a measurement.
{"material": "amorphous Al₃₈Si₂₈Sr₂₀Hf₁₄ oxynitride with 22% N", "nominal_atomic_percent": {"Al": 15.51, "Hf": 5.71, "N": 13.02, "O": 46.17, "Si": 11.43, "Sr": 8.16}, "how_its_cells_were_made": "The learned potential PET-MAD-S 1.6 cooled 6 melts of about 100 atoms (starting temperature 4100 to 4300 K) at 90 to 95 K/ps, with its pressure corrected to DFT's, to 45% of their starting temperature, and then to 300 K in a few ps. VASP, in r²SCAN+rVV10 without spin, then relaxed each glass's atoms and volume at 0 K. Springs kept the hot anions from pairing. So fast a quench leaves more disorder than a real glass has, and the composition may really crystallise or unmix.", "cell": "Number 3 of 6. One cell's values scatter about the glass's.", "atoms_in_the_cell": {"Al": 17, "Hf": 6, "N": 13, "O": 48, "Si": 11, "Sr": 8}, "structure": {"method": "A learned potential's quench, last relaxed in r²SCAN+rVV10 by our DFT code.", "cubic_cell_side_angstrom": 10.972, "positions_angstrom": {"Al": [[10.71, 3.65, 3.31], [5.98, 7.54, 5.05], [4.66, 3.9, 3.11], [5.09, 3.84, 8.91], [1.1, 0.93, 2.92], [7.36, 2.13, 10.38], [7.97, 3.35, 2.27], [5.72, 10.09, 6.93], [10.74, 8.8, 3.44], [3.93, 2.51, 0.35], [5.08, 5.38, 6.26], [6.37, 9.66, 3.45], [5.8, 4.83, 0.68], [9.89, 7.71, 6.65], [1.56, 6.22, 3.12], [10.74, 7.14, 0.84], [10.89, 4.74, 5.69]], "Hf": [[0.51, 1.74, 6.13], [2.05, 3.82, 8.39], [8.47, 10.16, 5.58], [8.01, 4.94, 6.99], [4.07, 2.71, 5.95], [5.44, 6.92, 8.6]], "N": [[1.33, 5.45, 9.28], [7.74, 3.03, 6.23], [4.12, 2.28, 3.91], [4.82, 1.21, 1.41], [3.99, 10.32, 7.64], [9.87, 6.37, 10.37], [2.6, 1.85, 7.08], [6.14, 9.12, 8.48], [9.52, 0.86, 5.85], [7.49, 6.96, 8.93], [8.7, 8.96, 7.33], [10.19, 3.21, 4.99], [9.63, 5.95, 6.2]], "O": [[3.22, 8.0, 1.8], [3.74, 4.41, 7.21], [9.36, 4.44, 2.47], [4.5, 7.67, 4.07], [2.7, 0.16, 2.7], [8.44, 2.61, 0.71], [8.19, 2.16, 3.57], [6.05, 4.96, 7.76], [0.92, 3.8, 6.74], [4.16, 4.0, 1.28], [0.1, 0.37, 10.92], [2.31, 1.74, 0.44], [9.89, 8.63, 5.02], [7.02, 0.51, 10.94], [7.48, 5.46, 0.24], [4.6, 10.4, 10.46], [0.84, 7.93, 10.55], [6.85, 0.44, 6.62], [7.8, 1.81, 8.73], [9.84, 7.97, 2.1], [3.58, 3.15, 9.64], [5.98, 3.23, 10.41], [4.72, 4.45, 4.87], [0.83, 5.93, 1.54], [8.61, 4.52, 8.89], [4.98, 5.47, 9.95], [0.26, 2.35, 2.27], [1.19, 7.81, 3.77], [4.85, 7.09, 6.66], [3.94, 8.09, 9.48], [6.1, 9.73, 1.64], [0.74, 2.49, 9.35], [5.46, 2.43, 7.55], [6.81, 6.01, 5.55], [6.3, 9.22, 5.53], [6.38, 4.1, 2.37], [5.32, 6.46, 1.57], [3.25, 5.7, 2.99], [4.92, 10.65, 3.82], [0.69, 5.03, 4.09], [6.94, 7.91, 3.51], [0.15, 10.4, 2.86], [7.96, 10.38, 3.66], [1.41, 1.35, 4.56], [0.08, 7.66, 8.02], [2.07, 0.17, 9.3], [8.52, 9.21, 10.09], [1.2, 10.67, 6.91]], "Si": [[5.67, 10.96, 0.66], [8.81, 2.26, 5.09], [0.31, 6.78, 9.37], [4.59, 9.54, 9.09], [8.35, 5.8, 9.87], [1.27, 1.28, 10.28], [7.04, 1.92, 7.33], [2.54, 0.28, 7.69], [4.18, 0.89, 2.97], [7.81, 8.66, 8.75], [4.19, 7.02, 2.61]], "Sr": [[10.57, 9.99, 8.89], [8.66, 6.33, 3.83], [2.94, 6.15, 0.1], [2.34, 9.79, 0.64], [10.54, 3.9, 0.13], [9.1, 0.33, 1.61], [2.8, 9.46, 4.67], [7.43, 7.86, 1.01]]}}, "density": {"method": "The volume that VASP's r²SCAN+rVV10 gave after the learned potential's quench.", "known_error": "It was 4% from the measured density (root mean square) in 45 oxide glasses and dense films.", "g_per_cm3": 4.39}, "thermal_conductivity": {"method": "Calculated by the harmonic theory of Allen and Feldman, in r²SCAN+rVV10 without spin, by our plane-wave PAW DFT code. That relaxed the cell's atoms again at its volume, to 0.003 eV/Å, and found its force constants by perturbation theory, at 500 eV and Γ. They were interpolated to 4×4×4 wavevectors, with the long-ranged forces of the Born charges. A mode's diffusivity sums its couplings to the others by the heat flux, and we gave that sum's delta function a Gaussian's standard deviation of 1.3 meV, which is four spacings of the lower half of the modes. The modes have Bose–Einstein statistics, and the structure is frozen at every temperature. Anharmonicity, the long free paths of sound waves, any electrons' heat and a film's interfaces are left out.", "known_error": "It usually reads low, and it failed its check on films. For about 55 bulk oxide glasses at room temperature, it gave a median 0.8 of the measured value, and 0.65 to 1.1 for eight in ten. About a quarter of those were measured as diffusivities, which we multiplied by our own heat capacities. For 19 oxide and nitride films the median was 0.8 too, but that range was 0.5 to 1.6, and it predicted the changes between one laboratory's films no better than assuming none. In–Zn and In–Ga–Zn oxides read 0.45 to 0.75, and no oxide of Hf or Zr could be checked. Other temperatures are nearly unchecked, and the cold values can be much lower still, as Si₃N₄'s was at 100 K.", "cautions": ["Some of these results are doubtful; see the notes after them."], "at_300_k_w_per_m_k": 0.839, "along_x_y_and_z_at_300_k_w_per_m_k": [0.725, 0.851, 0.94], "by_temperature_w_per_m_k": {"100 K": 0.393, "150 K": 0.557, "200 K": 0.681, "250 K": 0.771, "300 K": 0.839, "400 K": 0.927, "500 K": 0.979, "600 K": 1.01}, "notes_on_the_results": {"cautions": ["In this cell, some interpolated modes away from Γ are imaginary, and are left out."]}}, "dielectric_response": {"method": "Perturbation theory in r²SCAN+rVV10 by our DFT code, on a shifted 2×2×2 mesh, with the ions' part from the harmonic modes at Γ. One soft mode can dominate that part in a cell.", "known_error": "These weren't themselves checked against measurements. In 356 oxide cells both constants were a median 2% above those of a method in VASP, whose static constant erred by about 25% against measured oxides. That one was 1.6 to 1.8 times too high for five of nine films with much La or Zr, and only 0.4 to 0.6 of the four highest measured constants, those of Nb₂O₅, SrTa₂O₆, LaLuO₃ and a bismuth borate.", "electronic_dielectric_constant": 3.25, "static_dielectric_constant": 14.5, "mean_born_charges_e": {"Al": 2.75, "Hf": 4.11, "N": -2.42, "O": -1.97, "Si": 3.11, "Sr": 2.53}}, "run_times": ["r²SCAN+rVV10 relaxation, perturbation theory with a field and Allen–Feldman sums in our DFT code (103 atoms): 575 s on 16 vCPUs (AMD EPYC)."]}